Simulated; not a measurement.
{"formula": "C16H10BrF3N2O", "space_group": "P-1", "property": "band gap", "method": {"name": "HSE06, without phonons or spin–orbit coupling, but for the values that name the coupling", "program": "dft", "known_error": "In our tests on crystals of molecules or rare-gas atoms, HSE06's gap was 2 to 4.6 eV narrower than our G₀W₀'s and 3.8 narrower than one measured band gap, though 0.3 above one edge of absorption."}, "notes": ["HSE06's band edges were sought on its k-mesh, at points where the ground state's bands lie at or near their edges, and where its own levels pointed to a narrower gap. So a place that symmetry doesn't fix is usually taken from those bands, and is only rough.", "Coordinates of k are in the reciprocal axes of the conventional cell."], "caution": "The crystal's structure or ground state is in some doubt; see the notes after the results.", "structure": {"cell": {"a": 6.926, "b": 7.079, "c": 15.463, "alpha": 101.13, "beta": 79.59, "gamma": 96.96}, "sites": [["C", "2i", 0.0649, 0.0807, 0.3298], ["C", "2i", 0.0964, 0.2914, 0.3126], ["C", "2i", 0.1075, 0.9625, 0.1618], ["C", "2i", -0.005, 0.0729, 0.7473], ["C", "2i", 0.1356, 0.3206, 0.2166], ["C", "2i", 0.1418, 0.8062, 0.0928], ["C", "2i", 0.1578, 0.1513, 0.1446], ["C", "2i", 0.1685, 0.2688, 0.4998], ["C", "2i", 0.2238, 0.8404, 0.008], ["C", "2i", 0.2563, 0.0453, 0.3576], ["C", "2i", 0.2378, 0.1808, 0.0578], ["C", "2i", 0.2772, 0.3875, 0.3565], ["C", "2i", 0.2719, 0.0262, -0.011], ["C", "2i", 0.2167, 0.0846, 0.7438], ["C", "2i", 0.308, 0.2432, 0.4158], ["C", "2i", 0.5059, 0.2651, 0.4385], ["H", "2i", -0.0341, 0.2155, 0.7378], ["H", "2i", 0.1059, 0.6602, 0.1057], ["H", "2i", 0.0319, 0.6309, 0.655], ["H", "2i", 0.0514, 0.9249, 0.6125], ["H", "2i", 0.2412, 0.9244, 0.3931], ["H", "2i", 0.2547, 0.5313, 0.3945], ["H", "2i", 0.2751, 0.3276, 0.0459], ["H", "2i", 0.3741, 1.0244, 0.3002], ["H", "2i", 0.3364, 0.0485, 0.9223], ["H", "2i", 0.41, 0.3961, 0.3065], ["O", "2i", 0.1589, 0.4854, 0.2009], ["N", "2i", 0.0565, 0.2878, 0.565], ["N", "2i", 0.3383, 0.7188, 0.543], ["Br", "2i", 0.2711, 0.6251, 0.9156], ["F", "2i", 0.2763, 0.9151, 0.7534], ["F", "2i", 0.2797, 0.2204, 0.8091], ["F", "2i", 0.3177, 0.1283, 0.6664]], "relaxed_in": "r²SCAN+rVV10", "starting_structure": "a measured one from the Crystallography Open Database"}, "values": {"band_gap_eV": 4.15, "gap_type": "indirect", "valence_top_at": "zone-boundary point k = (0, 0.5, −0.5)", "conduction_bottom_at": "near k = (0.26, 0.04, 0.06)", "least_direct_gap_eV": 4.2, "least_direct_gap_at": "Γ", "band_gap_with_spin_orbit_eV": 4.15}, "ground_state": {"method": "r²SCAN+rVV10", "program": "dft", "energy_above_hull_meV_per_atom": 346, "band_gap_eV": 3.28, "magnetic_order": "none"}, "notes_on_the_results": {"notes": ["Spin–orbit coupling doesn't change the gap in r²SCAN on this structure, and so is taken not to change HSE06's.", "The remaining notes are on the crystal's structure and ground state.", "The crystal's relaxation moved far from the starting structure.", "Its volume ends 8% smaller and its cell's c ends 7% shorter than in the measured structure from which it began. The calculation leaves out thermal and zero-point expansion."]}, "run_times": {"this_property": ["HSE06 single point with band energies (66 atoms, 9 k-points, bands at 9 k-points): 65 s on 32 vCPUs (Intel Xeon).", "r²SCAN single point, 2 runs (66 atoms): 11 s (16 k-points) and 52 s (60 k-points) on 16 vCPUs (Intel Xeon).", "r²SCAN single point with band energies, 2 runs (66 atoms, 16 k-points): 38 s (bands at 70 k-points) and 42 s (bands at 61 k-points) on 16 vCPUs.", "r²SCAN+SOC single point with band energies (66 atoms, 16 k-points, with a search for the band edges over many further k-points): 31 s on 16 vCPUs (Intel Xeon).", "Together these used 81 vCPU-minutes.", "Of these, the runs added for a study of the band edges with spin–orbit coupling (methods run: r²SCAN, r²SCAN+SOC) used 46 vCPU-minutes.", "A calculation may also rest on runs that weren't added for it."]}}